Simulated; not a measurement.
{"formula": "CuTaN2", "space_group": "R-3m", "property": "spin–orbit splittings at the band edges", "method": {"name": "r²SCAN with spin–orbit coupling", "program": "dft", "known_error": "In our tests on 11 semiconductors with no atom heavier than tellurium, r²SCAN's split-off energies were typically 5% under the measured ones (in Carrier and Wei, arXiv:cond-mat/0403409), while its gaps are usually too narrow, and its spin splittings have had only one test against measurement (Sakano et al., arXiv:1205.3005)."}, "notes": ["The bands, and so the gap, were made self-consistent with spin–orbit coupling, with no atom moved.", "The crystal has an inversion, which with time reversal keeps every level twofold, so no band's spins are split.", "Coordinates of k are in the reciprocal axes of the conventional cell."], "structure": {"cell": {"a": 3.139, "c": 17.389}, "sites": [["Cu", "3a", 0, 0, 0], ["Ta", "3b", 0, 0, 0.5], ["N", "6c", 0, 0, 0.1061]], "relaxed_in": "r²SCAN", "starting_structure": "a calculated one from the Materials Project"}, "values": {"r²SCAN_gap_without_the_coupling_eV": 0.75, "r²SCAN_gap_with_the_coupling_eV": 0.68, "valence_top_at": "zone-boundary point k = (0, 0, 1.5)", "conduction_bottom_at": "zone-boundary point k = (0.5, 0, 0.5)", "valence_spin_splitting_meV": 0, "valence_spin_splitting_coefficient_α_eV_Å": 0, "conduction_spin_splitting_meV": 0, "conduction_spin_splitting_coefficient_α_eV_Å": 0}, "measured": ["Measured: band gap 1.5 eV (delafossite, powder, diffuse reflectance).", "Measured: optical gap 1.5 eV (powder, diffuse reflectance)."], "ground_state": {"method": "r²SCAN", "program": "dft", "energy_above_hull_meV_per_atom": 149, "magnetic_order": "none"}, "notes_on_the_results": {"notes": ["Without the coupling, neither edge is a threefold level that lies clear of the other bands, so no split-off energy is given.", "The remaining notes are on the crystal's structure and ground state.", "At its size, the gap in r²SCAN is typically 20 to 40% too narrow, by our tests, and can be under half the real one."]}, "run_times": {"this_property": ["r²SCAN+SOC single point with band energies (4 atoms, 338 k-points, with a search for the band edges over many further k-points): 12 s on 4 vCPUs (AMD EPYC)."]}}